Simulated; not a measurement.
{"formula": "ZrO2", "space_group": "P2_1/c", "property": "the elastic constants, and the bulk, shear and Young's moduli", "method": {"name": "small strains, starting from the crystal as relaxed in revTPSS", "program": "VASP 6.6.1", "run_in": "revTPSS", "as_run": ["VASP strained the relaxed crystal, in revTPSS."], "by_quantity": ["bulk modulus: revTPSS, Hill's mean"], "in_general": "The cell is strained slightly along each independent direction, its atoms are relaxed, and the elastic constants are read from the stresses, in the ground state's own method and magnetic order. The moduli are Hill's means for a dense polycrystal at 0 K. They say how a perfect crystal gives at first, and nothing of when it yields or breaks. Our DFT code, VASP or ABINIT gives the forces and stresses, and our own scripts fit the constants to them. Outside our DFT code they also relax the atoms, and they correct VASP's stress for its cutoff."}, "notes": ["VASP strained the relaxed crystal, in revTPSS."], "values": {"bulk_modulus_in_GPa": 161, "shear_modulus_in_GPa": 90, "Young's_modulus_in_GPa": 228}, "structure": {"cell": {"a": 5.14, "b": 5.262, "c": 5.301, "beta": 99.19}, "sites": [["Zr", "4e", 0.2226, 0.0424, 0.2907], ["O", "4e", 0.0529, 0.741, 0.5185], ["O", "4e", 0.4243, 0.1535, 0.6668]], "relaxed_in": "revTPSS", "starting_structure": "a measured one from the Crystallography Open Database"}, "notes_on_the_results": {"notes": ["Elastic constants in GPa (atoms relaxed under strains of about 1%, x along a and y in the plane of a and b): C₁₁ = 281, C₁₂ = 158, C₁₃ = 74.0, C₂₂ = 397, C₂₃ = 129, C₃₃ = 218, C₄₄ = 89.7, C₅₅ = 83.7, C₆₆ = 130, C₁₅ = 53.7, C₂₅ = 2.2, C₃₅ = 26.1, C₄₆ = −8.6.", "A polycrystal, by Hill's mean: bulk modulus 161 GPa, shear modulus 90.2 GPa, Young's modulus 228 GPa, Poisson's ratio 0.26."]}, "run_times": {"this_calculation": ["The learned potential PET-OMat, finite-difference Hessian to precondition DFT's relaxation, 9 runs (12 atoms): 8 to 16 s each on 4 vCPUs (Intel Xeon), summing to 2.1 min.", "VASP, revTPSS relaxation in a fixed cell for the elastic constants, 9 runs (12 atoms, 126 k-points): from 2.4 min (2 steps) to 5.8 min (3 steps) on 16 vCPUs, summing to 37 min.", "Together these used 9.9 vCPU-hours."]}}